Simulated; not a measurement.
{"formula": "GaMoO4", "space_group": "I4_1md", "property": "infrared spectrum", "method": {"name": "r²SCAN+U (U = 2.7 eV on Mo), from the harmonic vibrations at Γ and the Born charges, with those charges from Berry phases, and with the electronic permittivity in HSE06", "program": "dft", "known_error": "In our tests of r²SCAN on 200 measured infrared and Raman lines of 41 crystals, half of the frequencies were within 1.6% and nine in ten within 7%, soft ones worst, but no intensity was compared with a measurement; none of those tests was on a magnet."}, "notes": ["By symmetry, the optical modes are 6B1 + 2B2, seen in Raman spectra alone; 5A1 + 9E, seen in both Raman and infrared spectra; and 2A2, seen in neither.", "Only a few kinds of bond are examined in naming a mode's motion, so it may also stretch others.", "The lines are at their harmonic, transverse frequencies. Stability away from Γ wasn't calculated. Intensities are areas, averaged over directions and for a mole of the formula as it's written. A relative one has the largest as 100, and is null where symmetry forbids the line. Brackets give the direction of the field that is absorbed. Only the main shares of the kinetic energy are given.", "The remaining notes are on the crystal's structure and ground state.", "The gap in r²SCAN+U may be too narrow, but a U on Mo or W can also open a gap in a crystal that is really a metal.", "r²SCAN+U can choose the wrong magnetic order, or give one to a crystal that really has none.", "A U can give moments to a compound with one d electron that really has none, as it does the metal SrVO₃, and VO₂, whose ions really pair."], "caution": "Some of these results are doubtful; see the notes after them.", "structure": {"cell": {"a": 6.411, "c": 6.196}, "sites": [["Ga", "4a", 0, 0, 0], ["Mo", "4a", 0, 0, 0.4819], ["O", "8b", 0, 0.1938, 0.2479], ["O", "8b", 0, 0.206, 0.7631]], "relaxed_in": "r²SCAN+U (U = 2.7 eV on Mo)", "starting_structure": "a calculated one from the Alexandria database"}, "values": {"infrared_active_lines": 14, "strongest_line_cm-1": 566, "its_intensity_km_per_mol": 1840, "total_intensity_km_per_mol": 7777, "highest_polar_longitudinal_frequency_cm-1": 811, "lines": [{"frequency_cm-1": 143, "symmetry": "E (⊥ c)", "relative_intensity": 3, "raman_active": true, "kinetic_energy": "Ga 43%, Mo 33%, O 24%"}, {"frequency_cm-1": 158, "symmetry": "B2", "relative_intensity": null, "raman_active": true, "kinetic_energy": "O 100%"}, {"frequency_cm-1": 168, "symmetry": "B1", "relative_intensity": null, "raman_active": true, "kinetic_energy": "Mo 49%, Ga 45%"}, {"frequency_cm-1": 198, "symmetry": "E (⊥ c)", "relative_intensity": 67, "raman_active": true, "kinetic_energy": "Ga 42%, O 42%, Mo 16%"}, {"frequency_cm-1": 254, "symmetry": "E (⊥ c)", "relative_intensity": 20, "raman_active": true, "kinetic_energy": "O 58%, Ga 36%"}, {"frequency_cm-1": 259, "symmetry": "A1 (∥ c)", "relative_intensity": 38, "raman_active": true, "kinetic_energy": "O 79%, Mo 21%", "motion": "stretches Mo–O"}, {"frequency_cm-1": 261, "symmetry": "E (⊥ c)", "relative_intensity": 38, "raman_active": true, "kinetic_energy": "Mo 39%, O 38%, Ga 24%"}, {"frequency_cm-1": 295, "symmetry": "A2", "relative_intensity": null, "raman_active": false, "kinetic_energy": "O 100%"}, {"frequency_cm-1": 304, "symmetry": "B2", "relative_intensity": null, "raman_active": true, "kinetic_energy": "O 100%"}, {"frequency_cm-1": 322, "symmetry": "A1 (∥ c)", "relative_intensity": 21, "raman_active": true, "kinetic_energy": "Ga 67%, Mo 18%", "motion": "stretches Ga–O"}, {"frequency_cm-1": 323, "symmetry": "E (⊥ c)", "relative_intensity": 28, "raman_active": true, "kinetic_energy": "Mo 45%, O 35%, Ga 20%"}, {"frequency_cm-1": 328, "symmetry": "B1", "relative_intensity": null, "raman_active": true, "kinetic_energy": "Ga 51%, Mo 42%"}, {"frequency_cm-1": 431, "symmetry": "A2", "relative_intensity": null, "raman_active": false, "kinetic_energy": "O 100%"}, {"frequency_cm-1": 435, "symmetry": "E (⊥ c)", "relative_intensity": 8, "raman_active": true, "kinetic_energy": "O 99%", "motion": "stretches Mo–O and Ga–O"}, {"frequency_cm-1": 476, "symmetry": "B1", "relative_intensity": null, "raman_active": true, "kinetic_energy": "O 97%", "motion": "stretches Mo–O and Ga–O"}, {"frequency_cm-1": 480, "symmetry": "E (⊥ c)", "relative_intensity": 31, "raman_active": true, "kinetic_energy": "O 91%", "motion": "stretches Ga–O and Mo–O"}, {"frequency_cm-1": 501, "symmetry": "A1 (∥ c)", "relative_intensity": 22, "raman_active": true, "kinetic_energy": "O 90%", "motion": "stretches Ga–O"}, {"frequency_cm-1": 558, "symmetry": "B1", "relative_intensity": null, "raman_active": true, "kinetic_energy": "O 91%", "motion": "stretches Mo–O"}, {"frequency_cm-1": 566, "symmetry": "E (⊥ c)", "relative_intensity": 100, "raman_active": true, "kinetic_energy": "O 94%", "motion": "stretches Ga–O and Mo–O"}, {"frequency_cm-1": 635, "symmetry": "A1 (∥ c)", "relative_intensity": 23, "raman_active": true, "kinetic_energy": "O 90%", "motion": "stretches Mo–O"}, {"frequency_cm-1": 655, "symmetry": "E (⊥ c)", "relative_intensity": 22, "raman_active": true, "kinetic_energy": "O 91%", "motion": "stretches Mo–O"}, {"frequency_cm-1": 678, "symmetry": "B1", "relative_intensity": null, "raman_active": true, "kinetic_energy": "O 99%", "motion": "stretches Ga–O"}, {"frequency_cm-1": 796, "symmetry": "A1 (∥ c)", "relative_intensity": 2, "raman_active": true, "kinetic_energy": "O 99%", "motion": "stretches Mo–O and Ga–O"}, {"frequency_cm-1": 842, "symmetry": "B1", "relative_intensity": null, "raman_active": true, "kinetic_energy": "O 100%", "motion": "stretches Mo–O"}]}, "ground_state": {"method": "r²SCAN+U", "program": "dft", "energy_above_hull_meV_per_atom": 20, "magnetic_order": "antiferromagnetic"}, "notes_on_the_results": {"notes": ["The field's k-mesh was a little too coarse. So HSE06's response is corrected by half of the change that PBEsol+U shows from that mesh to a converged one, since HSE06's electronic permittivity changed by about that share in our tests. Uncorrected, the mean electronic permittivity is 5.23. In our tests HSE06's electronic permittivity was 5% below the measured one in MnO, and 7 to 25% below PBEsol+U's in four oxides.", "The Born charges, as means over directions and each element's atoms, are 3.94 for Ga, 6.13 for Mo and −2.52 for O. A line's dipole needn't follow from the mean Born charges, since their principal values run from 5.17 to 7.84 for Mo and from −5.02 to −1.32 for O."]}, "run_times": {"this_property": ["r²SCAN+U finite-difference Γ-point phonons with their ground state (12 atoms, 5×5×5 k-mesh, spin-polarised): 5.3 min on 16 vCPUs (AMD EPYC).", "r²SCAN+U single point with Berry-phase polarisation, 5 runs (12 atoms, 6×6×6 k-mesh, spin-polarised): 88 to 90 s each on 4 vCPUs (AMD EPYC), summing to 7.5 min.", "r²SCAN+U single point with Berry-phase polarisation, 10 runs (12 atoms, 6×6×6 k-mesh, spin-polarised): 35 to 63 s each on 16 vCPUs (AMD EPYC), summing to 7.9 min.", "HSE06 single point (12 atoms, 32 k-points, spin-polarised): 49 s on 16 vCPUs (AMD EPYC).", "HSE06 DFPT permittivity and Born charges with their ground state (12 atoms, 32 k-points, spin-polarised): 10 min on 16 vCPUs (AMD EPYC).", "PBEsol+U single point, 5 runs (12 atoms, spin-polarised): from 7 s (45 k-points, light settings) to 27 s (7×7×7 k-mesh) on 4 vCPUs (AMD EPYC), summing to 63 s.", "PBEsol+U search for the lowest filling of the orbitals, 2 runs (12 atoms, 3×3×3 k-mesh, spin-polarised, light settings): 5 to 20 s each on 4 vCPUs (AMD EPYC).", "PBEsol+U single point with band energies (12 atoms, 7×7×7 k-mesh, bands at 98 k-points, spin-polarised): 16 s on 16 vCPUs (AMD EPYC).", "PBEsol+U single point with band energies (12 atoms, 7×7×7 k-mesh, bands at 19 k-points, spin-polarised): 25 s on 4 vCPUs (AMD EPYC).", "PBEsol+U DFPT permittivity and Born charges with their ground state (12 atoms, 32 k-points, spin-polarised): 2.1 min on 4 vCPUs (AMD EPYC).", "PBEsol+U DFPT permittivity and Born charges with their ground state (12 atoms, 5×5×5 k-mesh, 6×6×6 k-mesh for the field's response in a reduced basis, 8×8×8 k-mesh for the sum of the electric susceptibility, spin-polarised): 2.2 min on 16 vCPUs (AMD EPYC).", "Together these used 8.0 vCPU-hours."]}}